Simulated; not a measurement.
{"formula": "ZnGeSe2", "space_group": "R3m", "property": "band gap under pressure", "method": {"name": "r²SCAN+rVV10, from cells of slightly less and more volume with the shape and atoms relaxed, at 0 K", "program": "dft", "known_error": "In our tests of r²SCAN on nine mostly stiff crystals without moments, the gap's dE/d ln V was on average 1.0 eV from the measured one and its dE/dP 7 meV per GPa, though a soft crystal's error per GPa can be many times that."}, "notes": ["Its molecules, chains or layers are only weakly bound to one another, so the modulus, and any slope per GPa, is rough.", "The remaining notes are on the crystal's structure and ground state.", "The gap in r²SCAN+rVV10 is typically 20 to 30% too narrow, by our tests."], "caution": "Some of these results are doubtful; see the notes after them.", "structure": {"cell": {"a": 3.924, "c": 21.27}, "sites": [["Zn", "3a", 0, 0, 0], ["Ge", "3a", 0, 0, 0.1532], ["Se", "3a", 0, 0, 0.3745], ["Se", "3a", 0, 0, 0.8827]], "relaxed_in": "r²SCAN+rVV10", "starting_structure": "a calculated one from the Alexandria database"}, "values": {"gap_slope_with_pressure_meV_per_GPa": -35.1, "gap_slope_with_log_volume_eV": 1.69, "least_direct_gap_slope_with_log_volume_eV": 0.73, "hydrostatic_bulk_modulus_GPa": 48.2}, "ground_state": {"method": "r²SCAN+rVV10", "program": "dft", "energy_above_hull_meV_per_atom": 102, "band_gap_eV": 1.27, "magnetic_order": "none"}, "notes_on_the_results": {"notes": ["With 2% less and more volume (steps of 0.02 in ln V), and the shape and atoms relaxed, the pressure changes by +1.02 and −0.90 GPa, which is a bulk modulus of 48.2 GPa. Each 1% of volume changes a by 0.28% and c by 0.45%.", "The r²SCAN+rVV10 gap changes by −35 meV when squeezed and by +33 meV when stretched, so dE/d ln V is 1.69 eV and dE/dP is −35.1 meV per GPa.", "The least direct gap changes by −15 meV when squeezed and by +14 meV when stretched, so its dE/d ln V is 0.73 eV and its dE/dP is −15.1 meV per GPa.", "A slope of under 1 eV in the volume is within the method's error, so even its sign is unsure."]}, "run_times": {"this_property": ["r²SCAN+rVV10 relaxation in a fixed cell, 5 runs (4 atoms, 400 k-points): from 12 s (1 step) to 48 s (5 steps) on 4 vCPUs (Intel Xeon), summing to 2.3 min.", "r²SCAN+rVV10 single point with band energies, 3 runs (4 atoms, 108 k-points, bands at 48 k-points): 10 to 12 s each on 4 vCPUs (Intel Xeon), summing to 32 s.", "Together these used 11 vCPU-minutes."]}}